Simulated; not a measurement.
{"material": "amorphous SiO₂/largely crystalline HfO₂ with an oxide layer of 75% Sn and 25% Sc", "family": "dipole layers between amorphous silica and largely crystalline hafnia", "design": {"dopant": "Sc", "codopant": "Sn", "share": 75}, "added_cations_1e14_per_cm2": {"Sc": 1.81, "Sn": 5.44}, "method": "Learned potentials made this structure. NEP89 quenched the two films, and PET-MAD relaxed them, and then, with every mass set to 25 u, melted the middle of the stack at 5000 K, held it at 3200 K for 4.5 ps, cooled it to 1400 K in 9 ps and then to 100 K, and relaxed it. r²SCAN at 500 eV (PAW, Γ point, dipole correction) then relaxed it for up to 12 steps, towards 0.12 eV/Å. Atoms tagged 0 stayed where the potentials put them, and those tagged 2 moved as one body. The undoped stacks' and crystalline oxides' values were calculated beforehand in the DFT code, with the same PAW files. A threshold shift is the vacuum step of a blank, which is the same stack with a layer of HfO₂, less this stack's.", "check_against_measurements": "This method missed its check: for six elements, differences between mean shifts were 0.32 V off, where 0.25 was allowed and predicting no change gives 0.44. That supports a large change's direction, and not its size. The other quantities are unchecked. Measured with Sc alone, in other stacks: −0.05 V for a whole film of its oxide, with fixed charge taken out (Adachi et al., ECS Transactions 11(4), 157, 2007). No measured shift was compared for Sn.", "limits": "There is no silicon channel, gate metal or fixed charge, and the layer was put at the interface by hand. The potentials have no explicit long-range electrostatics. PET-MAD's energies favour large dipoles more than r²SCAN's do, so it probably exaggerates differences between layers. The slab's free faces can set its gap. The melt's height is fixed by an assumed volume for each oxide, which the added thickness mostly repeats.", "note": "This is one small glass. Its step scatters from glass to glass by 0.6 to 1.2 V, depending on the layer, so only the mean of many is a prediction. A state's shares are as the DFT code divides it among the atoms, and another division would give other shares.", "zero_of_the_shifts": "The blank only adds HfO₂ to HfO₂, which should shift nothing, yet its vacuum step lies 0.26 ± 0.05 V from that of the stack with no layer, for an unknown cause. So the zero of these shifts is unsure by about that much, and those from the blank were mostly more negative than the measured ones. This layer's mean shift is negative from the blank and positive from the stack with no layer, so the calculation doesn't show which way it moves a threshold.", "threshold_shift_of_all_cells_V": {"mean": -0.063, "standard_error": 0.071, "cells": 120, "mean_from_the_stack_with_no_layer": 0.221}, "r2SCAN": {"vacuum_step_hafnia_less_silica_eV": -1.996, "slab_gap_eV": 3.443, "highest_filled_state_shares": {"O": 0.94, "Si": 0.0, "Hf": 0.03, "Sc": 0.02, "Sn": 0.01}, "lowest_empty_state_shares": {"O": 0.56, "Si": 0.02, "Hf": 0.11, "Sc": 0.03, "Sn": 0.28}, "threshold_shift_V": 0.09, "largest_force_left_eV_per_angstrom": 0.105, "dopants": {"Sc": {"effective_coordination_number": 6.17, "oxygen_bond_angstrom": 2.153, "share_of_its_oxygens_on_Si": 0.09, "share_of_its_oxygens_on_Hf": 0.82}, "Sn": {"effective_coordination_number": 5.11, "oxygen_bond_angstrom": 2.034, "share_of_its_oxygens_on_Si": 0.39, "share_of_its_oxygens_on_Hf": 0.68}}, "Si_O_Si_bridges": 42, "oxygens_on_one_Si": 12, "O_O_bonds": 0}, "structure_from_the_learned_potentials": {"cell_angstrom": [10.5, 10.5, 29.0], "elements": "O O O O O Si O Si O O O O Si O Si O Si O Si O O O O Si O Si Si Si O Si O O O Si O Si Si O Si Si O O Si O O Si O Si O O O O O O O Si Si O O O O Si O O O O O O Si O O Si O Hf O O O O Hf Hf O O Hf O O Hf O O Hf O Hf O O O O O Hf O Hf O O O O O O O Hf O O O Hf Hf Hf O O Hf O Hf Hf O O O Hf Hf Hf O O O O O O Hf Hf Hf O O Hf O O O O O O Hf O O O Sc O Sn O Sn O O Sn O Sn O Sn O O O Sn O O Sc O", "tags": "00010111010101100110000000010110111000000010110111001100010111111011110112222121121122112121222212112222122121122112121222111122211211121111121211111111111111111111111", "positions_angstrom": [[1.98, 3.914, 7.8], [7.871, 2.614, 7.918], [5.545, 5.747, 6.422], [5.752, 8.693, 10.337], [4.013, 0.08, 5.842], [2.824, 9.745, 11.504], [4.42, 6.779, 8.929], [2.096, 7.18, 13.066], [9.98, 6.447, 5.04], [7.724, 10.401, 14.747], [4.756, 4.007, 8.19], [5.454, 0.516, 16.7], [0.583, 4.335, 8.53], [8.791, 9.551, 11.971], [5.657, 9.739, 11.554], [0.914, 9.46, 8.78], [7.845, 2.907, 6.303], [2.157, 3.748, 12.128], [2.2, 10.25, 9.304], [8.814, 4.104, 5.782], [8.344, 1.584, 5.468], [6.611, 7.559, 8.099], [1.002, 4.284, 5.386], [5.262, 9.753, 6.458], [1.362, 9.98, 6.266], [8.335, 0.04, 5.99], [10.143, 5.045, 5.881], [8.114, 1.482, 14.334], [5.351, 8.254, 5.835], [6.198, 3.828, 13.989], [7.829, 10.272, 18.01], [2.798, 0.661, 8.094], [0.628, 6.885, 13.742], [8.292, 0.536, 11.489], [1.833, 4.084, 14.781], [9.176, 7.733, 5.679], [5.084, 4.227, 6.62], [10.095, 8.07, 6.975], [2.203, 3.553, 6.212], [0.196, 9.522, 7.331], [6.27, 3.27, 6.052], [4.989, 9.603, 8.045], [1.306, 3.305, 13.419], [9.394, 0.018, 7.245], [8.898, 1.135, 10.104], [4.774, 5.213, 9.354], [2.123, 1.965, 5.907], [2.198, 4.927, 11.022], [9.342, 1.819, 15.349], [9.898, 5.301, 15.577], [6.756, 10.362, 6.329], [8.835, 9.25, 5.061], [5.996, 8.816, 12.817], [6.675, 0.47, 11.308], [10.26, 2.956, 8.702], [2.582, 0.539, 6.494], [6.294, 7.138, 6.552], [3.129, 9.07, 9.997], [7.734, 7.048, 5.871], [4.754, 4.15, 14.576], [8.166, 3.577, 10.345], [7.249, 4.6, 11.21], [8.248, 5.662, 11.94], [2.106, 6.393, 11.663], [1.88, 0.407, 10.788], [10.331, 5.324, 7.483], [3.61, 4.708, 10.321], [0.949, 4.919, 9.976], [8.784, 2.548, 9.269], [4.228, 10.396, 11.924], [3.7, 4.014, 5.804], [5.314, 8.184, 8.898], [7.322, 4.942, 14.53], [1.812, 7.432, 22.432], [5.309, 0.749, 23.96], [0.061, 1.063, 22.133], [5.308, 3.556, 23.898], [1.9, 5.001, 19.936], [8.812, 2.182, 22.427], [7.037, 3.835, 19.813], [1.534, 1.801, 16.585], [1.809, 0.75, 23.955], [3.49, 3.796, 19.85], [5.453, 10.278, 19.865], [5.313, 8.81, 23.906], [5.312, 7.434, 22.436], [2.221, 8.776, 12.637], [8.841, 10.278, 20.25], [3.562, 10.098, 23.531], [1.803, 7.748, 20.297], [0.063, 10.1, 23.529], [0.088, 0.142, 18.333], [3.561, 1.064, 22.14], [8.812, 5.997, 23.957], [5.306, 5.996, 23.959], [7.065, 8.842, 21.955], [0.041, 7.46, 15.721], [0.061, 6.316, 22.138], [6.746, 9.648, 16.483], [5.4, 7.724, 20.313], [1.81, 5.996, 23.953], [3.561, 6.317, 22.137], [1.808, 3.557, 23.892], [7.06, 6.317, 22.144], [8.759, 4.979, 20.021], [3.554, 3.586, 21.942], [0.058, 4.846, 23.522], [3.565, 7.558, 18.423], [0.061, 8.837, 21.951], [6.498, 8.212, 18.035], [0.069, 3.944, 19.867], [3.557, 4.846, 23.524], [5.31, 2.182, 22.431], [8.694, 7.391, 16.785], [2.615, 4.713, 17.318], [7.062, 10.1, 23.536], [5.32, 2.507, 20.318], [1.81, 2.181, 22.424], [7.133, 9.171, 19.844], [1.814, 8.808, 23.901], [8.81, 3.558, 23.896], [0.056, 3.588, 21.939], [0.133, 9.16, 19.845], [7.139, 6.356, 15.945], [1.876, 1.171, 18.552], [8.829, 2.524, 20.338], [7.059, 3.591, 21.945], [7.061, 1.067, 22.146], [8.813, 8.809, 23.909], [7.228, 5.562, 17.994], [1.809, 10.251, 20.149], [7.059, 4.847, 23.528], [5.312, 6.627, 18.496], [3.504, 9.047, 19.835], [8.734, 7.717, 20.178], [8.816, 0.75, 23.957], [9.016, 6.498, 18.59], [1.745, 2.458, 20.215], [3.431, 10.43, 18.325], [0.061, 5.268, 18.208], [0.165, 7.845, 18.269], [3.57, 8.84, 21.95], [3.617, 2.482, 18.359], [8.812, 7.436, 22.437], [8.59, 1.488, 12.788], [1.78, 6.82, 16.311], [5.202, 4.938, 19.619], [0.753, 3.986, 16.596], [6.374, 3.84, 12.369], [5.199, 1.263, 18.519], [6.192, 5.25, 10.155], [7.776, 8.726, 13.494], [8.713, 7.22, 14.29], [0.215, 9.412, 15.282], [0.582, 0.804, 15.206], [1.36, 1.687, 13.631], [9.377, 5.417, 13.585], [6.814, 2.404, 14.539], [3.399, 5.398, 15.509], [10.272, 3.757, 13.115], [3.311, 6.703, 14.005], [10.327, 2.759, 18.238], [8.932, 1.266, 18.752], [7.087, 2.349, 18.425], [6.521, 8.099, 15.215], [1.798, 6.515, 18.407], [5.122, 6.11, 16.504]]}, "structure_after_r2SCAN": {"cell_angstrom": [10.5, 10.5, 29.0], "elements": "O O O O O Si O Si O O O O Si O Si O Si O Si O O O O Si O Si Si Si O Si O O O Si O Si Si O Si Si O O Si O O Si O Si O O O O O O O Si Si O O O O Si O O O O O O Si O O Si O Hf O O O O Hf Hf O O Hf O O Hf O O Hf O Hf O O O O O Hf O Hf O O O O O O O Hf O O O Hf Hf Hf O O Hf O Hf Hf O O O Hf Hf Hf O O O O O O Hf Hf Hf O O Hf O O O O O O Hf O O O Sc O Sn O Sn O O Sn O Sn O Sn O O O Sn O O Sc O", "tags": "00010111010101100110000000010110111000000010110111001100010111111011110112222121121122112121222212112222122121122112121222111122211211121111121211111111111111111111111", "positions_angstrom": [[1.98, 3.914, 7.8], [7.871, 2.614, 7.918], [5.545, 5.747, 6.422], [5.792, 8.773, 10.323], [4.013, 0.08, 5.842], [2.861, 9.873, 11.484], [4.419, 6.82, 8.934], [2.158, 7.331, 12.996], [9.98, 6.447, 5.04], [7.794, 10.689, 14.724], [4.756, 4.007, 8.19], [5.634, 0.93, 16.715], [0.583, 4.335, 8.53], [8.864, 9.741, 12.054], [5.693, 9.835, 11.524], [0.914, 9.46, 8.78], [7.845, 2.907, 6.303], [2.2, 3.962, 12.171], [2.184, 10.275, 9.299], [8.814, 4.104, 5.782], [8.344, 1.584, 5.468], [6.611, 7.559, 8.099], [1.002, 4.284, 5.386], [5.262, 9.753, 6.458], [1.362, 9.98, 6.266], [8.335, 0.04, 5.99], [10.143, 5.045, 5.881], [8.215, 1.756, 14.308], [5.351, 8.254, 5.835], [6.284, 4.084, 14.004], [8.002, 10.735, 17.977], [2.798, 0.661, 8.094], [0.679, 7.071, 13.677], [8.335, 0.688, 11.512], [1.918, 4.398, 14.812], [9.176, 7.733, 5.679], [5.084, 4.227, 6.62], [10.095, 8.07, 6.975], [2.203, 3.553, 6.212], [0.196, 9.522, 7.331], [6.27, 3.27, 6.052], [4.989, 9.603, 8.045], [1.379, 3.567, 13.482], [9.394, 0.018, 7.245], [8.913, 1.205, 10.1], [4.789, 5.245, 9.329], [2.123, 1.965, 5.907], [2.219, 5.058, 10.988], [9.419, 2.072, 15.354], [9.919, 5.608, 15.566], [6.756, 10.362, 6.329], [8.835, 9.25, 5.061], [6.021, 8.909, 12.798], [6.72, 0.569, 11.348], [10.26, 2.956, 8.702], [2.582, 0.539, 6.494], [6.294, 7.138, 6.552], [3.132, 9.128, 10.016], [7.734, 7.048, 5.871], [4.864, 4.407, 14.652], [8.174, 3.652, 10.329], [7.292, 4.718, 11.176], [8.319, 5.783, 11.87], [2.153, 6.55, 11.591], [1.89, 0.496, 10.759], [10.331, 5.324, 7.483], [3.619, 4.768, 10.299], [0.957, 4.962, 9.965], [8.779, 2.6, 9.263], [4.273, 10.517, 11.881], [3.7, 4.014, 5.804], [5.334, 8.21, 8.901], [7.397, 5.227, 14.506], [1.943, 7.994, 22.411], [5.44, 1.311, 23.939], [0.192, 1.624, 22.112], [5.439, 4.118, 23.876], [2.026, 5.528, 19.918], [8.943, 2.744, 22.406], [7.176, 4.368, 19.77], [1.625, 2.194, 16.595], [1.94, 1.311, 23.934], [3.612, 4.313, 19.812], [5.609, 10.799, 19.839], [5.444, 9.371, 23.885], [5.444, 7.995, 22.415], [2.268, 8.93, 12.638], [8.962, 10.827, 20.246], [3.693, 10.66, 23.51], [1.948, 8.279, 20.273], [0.194, 10.662, 23.508], [0.219, 0.641, 18.331], [3.692, 1.626, 22.118], [8.943, 6.559, 23.936], [5.438, 6.558, 23.938], [7.196, 9.403, 21.933], [0.119, 7.771, 15.595], [0.192, 6.878, 22.116], [6.887, 10.03, 16.51], [5.507, 8.247, 20.291], [1.941, 6.558, 23.932], [3.692, 6.878, 22.116], [1.939, 4.118, 23.871], [7.192, 6.879, 22.123], [8.906, 5.51, 20.038], [3.686, 4.148, 21.921], [0.19, 5.407, 23.501], [3.699, 8.04, 18.376], [0.192, 9.398, 21.93], [6.695, 8.64, 18.068], [0.199, 4.464, 19.845], [3.688, 5.408, 23.502], [5.441, 2.744, 22.409], [8.833, 7.758, 16.731], [2.739, 5.137, 17.346], [7.194, 10.661, 23.514], [5.46, 3.032, 20.285], [1.941, 2.743, 22.403], [7.279, 9.691, 19.843], [1.946, 9.369, 23.88], [8.941, 4.12, 23.875], [0.187, 4.149, 21.918], [0.263, 9.675, 19.832], [7.285, 6.645, 15.939], [2.034, 1.651, 18.555], [8.95, 3.052, 20.304], [7.19, 4.152, 21.923], [7.192, 1.629, 22.125], [8.944, 9.37, 23.888], [7.359, 5.98, 18.028], [1.949, 10.769, 20.133], [7.19, 5.409, 23.507], [5.436, 7.111, 18.481], [3.643, 9.53, 19.806], [8.86, 8.252, 20.184], [8.947, 1.312, 23.936], [9.139, 7.008, 18.601], [1.874, 2.991, 20.182], [3.58, 10.902, 18.306], [0.172, 5.766, 18.186], [0.266, 8.325, 18.313], [3.701, 9.402, 21.929], [3.764, 2.957, 18.341], [8.944, 7.997, 22.416], [8.634, 1.724, 12.751], [1.833, 7.174, 16.272], [5.318, 5.456, 19.628], [0.815, 4.436, 16.59], [6.417, 4.039, 12.387], [5.352, 1.764, 18.49], [6.211, 5.319, 10.121], [7.776, 8.99, 13.531], [8.762, 7.463, 14.227], [0.306, 9.732, 15.263], [0.683, 1.118, 15.276], [1.46, 1.956, 13.699], [9.408, 5.653, 13.542], [6.934, 2.688, 14.565], [3.53, 5.69, 15.521], [10.325, 3.978, 13.216], [3.371, 6.88, 13.951], [10.424, 3.263, 18.215], [9.055, 1.769, 18.725], [7.217, 2.847, 18.396], [6.652, 8.414, 15.274], [1.908, 7.006, 18.372], [5.252, 6.467, 16.513]]}, "run_times": ["melt and quench of 2 cells with the learned potential PET-MAD, 64 runs (167 atoms): 2,119 to 5,516 s each on 4 vCPUs (AMD EPYC, Intel Xeon).", "r²SCAN relaxation, 127 runs (167 atoms): 116 to 1,240 s each on 16 vCPUs (AMD EPYC, Intel Xeon).", "HSE06 single point, 4 runs (167 atoms): 439 to 842 s each on 16 vCPUs (AMD EPYC, Intel Xeon)."]}